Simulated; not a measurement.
{"material": "Ti₃SiC₂ on Ge(111)", "family": "metallic compounds on silicon and germanium", "design": {"semiconductor": "Ge", "face": "(111)", "contact": "Ti3SiC2"}, "name": "Ti₃SiC₂ on Ge(111)", "semiconductor": "Ge", "semiconductor_face": "(111)", "contact": "Ti3SiC2", "contact_structure": "MAX phase", "contact_space_group": "P6_3/mmc", "spin": "none, so any magnetic order is left out", "terminating_element": null, "segregated_element": null, "method": "Periodic cells of alternating semiconductor and contact, each with two interfaces and its own orientation of the contact, which takes the strain. The learned potential PET-MAD chose each cell's endings and arrangement. Our DFT code then relaxed all but the semiconductor's middle in r²SCAN (PAW, 480 eV). A barrier joins r²SCAN's Fermi level to the bulk's HSE06 band edges through the electrostatic potential in that middle, with spin–orbit coupling in the valence edge. It and the interface energy are means of the cell's two interfaces. The interface energy is against the bulk semiconductor and the strained contact, whose strain energy is the learned potential's, at the chemical potentials given, which are in the middle of any range that is left free, and against the pure element for any added atoms. That with no reservoir has each cell at the potentials that favour it least, of those that the two crystals allow. A relaxation has settled once its forces are under 0.12 eV/Å and the next step promises under 0.03 eV, or once they are under 0.35 eV/Å and two steps have gained under 0.03 eV.", "check_against_measurements": {"summary": "This method failed its comparison with measurements on such contacts. Against published barriers of 12 compound contacts on Si and Ge, half of them sputtered nitrides and most with one reading, it was 0.30 eV off (root mean square). The difference between two contacts was 0.36 eV off, which is worse than the 0.26 eV of predicting none, and had the right sign in only 7 of 18 pairs that differ by 0.2 eV or more. Three of the nitrides, including the worst miss, had an amorphous layer at the interface, which the calculation lacks, but it fails without them too. SiGe and interface energies are unchecked. So these values are this method's, and aren't known to be a real contact's.", "properties": {}}, "known_limit": "In the comparison with measurements, six of the seven contacts on Ge whose electron barriers were calculated under 0.35 eV measure 0.49 to 0.60 eV. So a low calculated electron barrier on Ge, or a high one for holes, is probably not a real contact's.", "notes": ["every interface is clean and at 0 K; the search lets the outer 3 to 4 Å of each crystal mix, which for a reactive metal can take up most or all of the contact, as that may be only 11 Å thick", "the search is short and can miss the lowest arrangement, and the barriers have no image lowering or band bending", "the k-mesh is shifted to leave out the zone's centre, so states at a band's very edge aren't sampled; a negative barrier means that the Fermi level lies in the band, and its size is rough", "VASP supplied the band edges' small steps from the k-mesh to the true extrema, and the spin–orbit shift"], "caution": "Some of these results are doubtful; see the notes after them.", "electron_barrier_eV": 0.47, "hole_barrier_eV": 0.18, "hse06_band_gap_eV": 0.65, "interface_energy_J_per_m2": -0.9, "interface_energy_with_no_reservoir_J_per_m2": 1.33, "values_are": "means over the cells", "cells_without_a_result": 0, "barrier_standard_error_eV": 0.16, "barrier_standard_error_is": "from the difference between a cell's two interfaces", "chemical_potentials_against_the_elements_eV": {"Ge": 0.0, "Ti": -0.65, "Si": -1.95, "C": -0.97}, "cells": [{"contact_face": "(0001)", "contact_strains_percent": [-1.1, -1.1], "area_angstrom2": 55.8, "formula": "C28Ge60Si7Ti44", "electron_barrier_eV": 0.39, "hole_barrier_eV": 0.26, "interface_energy_J_per_m2": -0.96, "depth_of_the_deepest_atom_whose_bonding_differs_from_the_bulks_angstrom": 4.0, "k_mesh": [4, 4, 1], "largest_force_eV_per_angstrom": 0.063, "relaxation_settled": true, "thickest_mixed_layer_angstrom": 0.5, "contact_atoms": 79, "contact_atoms_over_3.6_angstrom_from_the_semiconductors": 55, "structure_from_the_learned_potential": {"lattice_angstrom": [[8.027, 0.0, 0.0], [-4.013, 6.951, 0.0], [1.13, -3.299, 40.026]], "species": ["Ti", "Ti", "Ti", "Ti", "Ti", "Ti", "Ti", "C", "C", "C", "C", "C", "C", "C", "Ti", "Ti", "Ti", "Ti", "Ti", "Ti", "Ti", "Ge", "Ge", "Ge", "Ge", "Ge", "Ge", "Ti", "Ge", "Ge", "Ge", "Ge", "Ge", "Ge", "Ge", "Ge", "Ge", "Ge", "Ge", "Ge", "Ge", "Ge", "Ge", "Ge", "Ge", "Ge", "Ge", "Ge", "Ge", "Ge", "Ge", "Ge", "Ge", "Ge", "Ge", "Ge", "Ge", "Ge", "Ge", "Ge", "Ge", "Ge", "Ge", "Ge", "Ge", "Ge", "Ge", "Ge", "Ge", "Ge", "Ge", "Ge", "Ge", "Ge", "Ge", "Ge", "Ti", "Ge", "Ge", "Ge", "Ge", "Ge", "Ge", "Ti", "Ti", "Ti", "Ti", "Ti", "Ti", "Ti", "C", "C", "C", "C", "C", "C", "C", "Ti", "Ti", "Ti", "Ti", "Ti", "Ti", "Ti", "C", "C", "C", "C", "C", "C", "C", "Ti", "Ti", "Ti", "Ti", "Ti", "Ti", "Ti", "Si", "Si", "Si", "Si", "Si", "Si", "Si", "Ti", "Ti", "Ti", "Ti", "Ti", "Ti", "Ti", "C", "C", "C", "C", "C", "C", "C"], "cartesian_positions_angstrom": [[2.018, 1.153, -15.576], [-2.567, 5.123, -15.552], [4.887, 2.148, -15.553], [-0.277, 3.139, -15.552], [7.169, 0.156, -15.543], [0.308, 6.112, -15.544], [2.593, 4.143, -15.543], [-1.414, 6.43, -14.271], [0.282, 1.487, -14.27], [3.178, 2.49, -14.271], [-1.994, 3.469, -14.226], [3.734, 5.469, -14.222], [0.887, 4.461, -14.222], [5.451, 0.478, -14.223], [-3.119, 6.804, -13.18], [3.707, 0.829, -13.182], [1.456, 2.779, -13.179], [6.566, 1.812, -13.119], [4.329, 3.838, -13.12], [-0.824, 4.764, -13.119], [2.02, 5.789, -13.047], [7.415, 0.187, -11.009], [2.49, 3.915, -11.01], [0.156, 6.32, -11.008], [-0.141, 2.859, -11.012], [4.57, 2.168, -11.015], [-2.394, 5.382, -11.011], [2.019, 1.154, -10.504], [-1.994, 3.479, -9.028], [7.897, 0.006, -8.587], [0.074, 6.829, -8.584], [2.091, 3.595, -8.587], [2.015, 1.161, -7.854], [5.972, 1.267, -7.772], [4.143, 4.63, -7.77], [-0.055, 4.534, -7.77], [2.007, 1.158, -5.325], [0.0, 4.634, -5.325], [6.02, 1.158, -5.325], [4.013, 4.634, -5.325], [4.013, 2.317, -4.506], [2.007, 5.793, -4.506], [0.0, 2.317, -4.506], [-2.007, 5.793, -4.506], [4.013, 2.317, -2.048], [2.007, 5.793, -2.048], [0.0, 2.317, -2.048], [-2.007, 5.793, -2.048], [-2.007, 3.476, -1.229], [-4.013, 6.951, -1.229], [2.007, 3.476, -1.229], [0.0, 6.951, -1.229], [6.02, 3.476, 1.229], [4.013, 6.951, 1.229], [2.007, 3.476, 1.229], [0.0, 6.951, 1.229], [0.0, 4.634, 2.048], [2.007, 1.158, 2.048], [4.013, 4.634, 2.048], [6.02, 1.158, 2.048], [0.0, 4.634, 4.506], [2.007, 1.158, 4.506], [4.013, 4.634, 4.506], [6.02, 1.158, 4.506], [2.007, 5.793, 5.325], [4.013, 2.317, 5.325], [-2.007, 5.793, 5.325], [0.0, 2.317, 5.325], [-1.955, 5.682, 7.775], [-0.132, 2.32, 7.774], [4.069, 2.422, 7.774], [1.999, 5.793, 7.852], [-3.886, 6.941, 8.594], [1.92, 3.362, 8.595], [3.946, 0.122, 8.595], [6.01, 3.472, 9.059], [2.003, 5.791, 10.497], [-0.6, 4.826, 11.006], [4.141, 4.028, 11.005], [6.473, 1.586, 11.007], [1.544, 3.011, 11.017], [-3.39, 6.792, 11.017], [3.832, 0.629, 11.018], [6.014, 3.48, 13.107], [-1.471, 6.442, 13.106], [3.177, 2.468, 13.106], [0.282, 1.53, 13.108], [0.88, 4.487, 13.172], [3.696, 5.48, 13.173], [5.442, 0.472, 13.172], [2.001, 1.161, 14.211], [4.873, 2.147, 14.236], [-0.29, 3.156, 14.236], [-2.594, 5.13, 14.237], [0.263, 6.119, 14.265], [2.59, 4.127, 14.267], [7.164, 0.187, 14.267], [-0.872, 4.802, 15.55], [3.714, 0.829, 15.548], [6.589, 1.83, 15.55], [-3.158, 6.797, 15.549], [4.298, 3.805, 15.55], [1.433, 2.813, 15.55], [2.0, 5.796, 15.571], [6.015, 3.478, 16.853], [0.854, 4.469, 16.853], [-1.439, 6.457, 16.85], [0.282, 1.492, 16.85], [3.724, 5.464, 16.852], [5.44, 0.501, 16.852], [3.148, 2.484, 16.85], [-2.585, 5.135, 17.971], [0.281, 6.127, 17.97], [2.002, 1.162, 17.969], [-0.291, 3.148, 17.971], [7.162, 0.17, 17.97], [4.868, 2.155, 17.971], [2.576, 4.141, 17.97], [-0.864, 4.802, 20.015], [2.003, 5.795, 20.015], [3.72, 0.829, 20.015], [1.429, 2.815, 20.015], [-3.159, 6.79, 20.015], [6.588, 1.82, 20.016], [4.295, 3.809, 20.015], [-2.585, 5.137, 22.056], [0.283, 6.131, 22.056], [2.002, 1.165, 22.058], [-0.29, 3.15, 22.056], [7.163, 0.172, 22.058], [4.869, 2.157, 22.057], [2.577, 4.144, 22.057], [6.014, 3.477, 23.174], [0.86, 4.471, 23.174], [-1.437, 6.462, 23.174], [0.283, 1.494, 23.177], [3.724, 5.465, 23.177], [5.443, 0.5, 23.177], [3.15, 2.486, 23.177]]}, "structure_relaxed_in_r2scan": {"lattice_angstrom": [[8.027, 0.0, 0.0], [-4.013, 6.951, 0.0], [1.145, -3.297, 39.967]], "species": ["Ti", "Ti", "Ti", "Ti", "Ti", "Ti", "Ti", "C", "C", "C", "C", "C", "C", "C", "Ti", "Ti", "Ti", "Ti", "Ti", "Ti", "Ti", "Ge", "Ge", "Ge", "Ge", "Ge", "Ge", "Ti", "Ge", "Ge", "Ge", "Ge", "Ge", "Ge", "Ge", "Ge", "Ge", "Ge", "Ge", "Ge", "Ge", "Ge", "Ge", "Ge", "Ge", "Ge", "Ge", "Ge", "Ge", "Ge", "Ge", "Ge", "Ge", "Ge", "Ge", "Ge", "Ge", "Ge", "Ge", "Ge", "Ge", "Ge", "Ge", "Ge", "Ge", "Ge", "Ge", "Ge", "Ge", "Ge", "Ge", "Ge", "Ge", "Ge", "Ge", "Ge", "Ti", "Ge", "Ge", "Ge", "Ge", "Ge", "Ge", "Ti", "Ti", "Ti", "Ti", "Ti", "Ti", "Ti", "C", "C", "C", "C", "C", "C", "C", "Ti", "Ti", "Ti", "Ti", "Ti", "Ti", "Ti", "C", "C", "C", "C", "C", "C", "C", "Ti", "Ti", "Ti", "Ti", "Ti", "Ti", "Ti", "Si", "Si", "Si", "Si", "Si", "Si", "Si", "Ti", "Ti", "Ti", "Ti", "Ti", "Ti", "Ti", "C", "C", "C", "C", "C", "C", "C"], "cartesian_positions_angstrom": [[2.005, 1.146, -15.568], [-2.578, 5.117, -15.547], [4.874, 2.142, -15.545], [-0.29, 3.132, -15.546], [7.157, 0.149, -15.534], [0.298, 6.108, -15.534], [2.578, 4.136, -15.532], [-1.424, 6.426, -14.262], [0.27, 1.479, -14.26], [3.158, 2.483, -14.263], [-2.008, 3.463, -14.225], [3.721, 5.462, -14.221], [0.874, 4.454, -14.219], [5.437, 0.474, -14.223], [-3.132, 6.794, -13.187], [3.691, 0.826, -13.184], [1.434, 2.771, -13.184], [6.559, 1.799, -13.128], [4.3, 3.816, -13.137], [-0.838, 4.765, -13.134], [2.007, 5.786, -13.054], [7.465, 0.207, -11.05], [2.438, 3.865, -11.045], [0.129, 6.361, -11.043], [-0.222, 2.89, -11.017], [4.616, 2.184, -11.021], [-2.393, 5.336, -11.034], [2.012, 1.144, -10.546], [-1.979, 3.479, -8.921], [7.927, -0.001, -8.606], [0.097, 6.855, -8.61], [2.065, 3.585, -8.598], [2.035, 1.16, -7.842], [6.004, 1.26, -7.773], [4.121, 4.621, -7.774], [-0.059, 4.57, -7.764], [2.007, 1.158, -5.325], [0.0, 4.634, -5.325], [6.02, 1.158, -5.325], [4.013, 4.634, -5.325], [4.013, 2.317, -4.506], [2.007, 5.793, -4.506], [0.0, 2.317, -4.506], [-2.007, 5.793, -4.506], [4.013, 2.317, -2.048], [2.007, 5.793, -2.048], [0.0, 2.317, -2.048], [-2.007, 5.793, -2.048], [-2.007, 3.476, -1.229], [-4.013, 6.951, -1.229], [2.007, 3.476, -1.229], [0.0, 6.951, -1.229], [6.02, 3.476, 1.229], [4.013, 6.951, 1.229], [2.007, 3.476, 1.229], [0.0, 6.951, 1.229], [0.0, 4.634, 2.048], [2.007, 1.158, 2.048], [4.013, 4.634, 2.048], [6.02, 1.158, 2.048], [0.0, 4.634, 4.506], [2.007, 1.158, 4.506], [4.013, 4.634, 4.506], [6.02, 1.158, 4.506], [2.007, 5.793, 5.325], [4.013, 2.317, 5.325], [-2.007, 5.793, 5.325], [0.0, 2.317, 5.325], [-1.979, 5.678, 7.786], [-0.128, 2.34, 7.784], [4.072, 2.384, 7.775], [1.987, 5.797, 7.834], [-3.904, 6.955, 8.595], [1.942, 3.375, 8.591], [3.925, 0.094, 8.612], [5.981, 3.462, 9.022], [2.006, 5.798, 10.511], [-0.598, 4.829, 11.012], [4.194, 4.033, 11.009], [6.43, 1.633, 11.012], [1.644, 3.097, 11.039], [-3.491, 6.82, 11.048], [3.823, 0.573, 11.043], [6.022, 3.482, 13.128], [-1.46, 6.431, 13.109], [3.188, 2.472, 13.106], [0.268, 1.521, 13.11], [0.88, 4.49, 13.175], [3.693, 5.466, 13.171], [5.448, 0.467, 13.173], [2.004, 1.16, 14.185], [4.88, 2.147, 14.225], [-0.286, 3.156, 14.23], [-2.59, 5.131, 14.234], [0.272, 6.124, 14.252], [2.591, 4.123, 14.252], [7.173, 0.18, 14.249], [-0.866, 4.802, 15.538], [3.718, 0.83, 15.532], [6.596, 1.826, 15.532], [-3.152, 6.795, 15.529], [4.305, 3.805, 15.535], [1.437, 2.81, 15.532], [2.006, 5.793, 15.557], [6.018, 3.48, 16.824], [0.859, 4.469, 16.816], [-1.436, 6.458, 16.811], [0.288, 1.493, 16.813], [3.727, 5.464, 16.816], [5.446, 0.5, 16.814], [3.154, 2.483, 16.815], [-2.578, 5.136, 17.935], [0.286, 6.127, 17.933], [2.006, 1.161, 17.934], [-0.283, 3.143, 17.933], [7.17, 0.17, 17.934], [4.874, 2.149, 17.933], [2.583, 4.137, 17.933], [-0.858, 4.806, 19.98], [1.999, 5.797, 19.978], [3.724, 0.815, 19.981], [1.426, 2.817, 19.982], [-3.159, 6.79, 19.982], [6.592, 1.816, 19.984], [4.285, 3.814, 19.981], [-2.582, 5.132, 22.025], [0.288, 6.128, 22.029], [2.007, 1.16, 22.026], [-0.282, 3.143, 22.025], [7.166, 0.166, 22.026], [4.872, 2.152, 22.028], [2.583, 4.139, 22.029], [6.017, 3.476, 23.142], [0.859, 4.469, 23.144], [-1.435, 6.459, 23.143], [0.285, 1.491, 23.148], [3.724, 5.464, 23.148], [5.446, 0.5, 23.146], [3.151, 2.486, 23.148]]}}, {"contact_face": "(0001)", "contact_strains_percent": [-0.1, -0.1], "area_angstrom2": 97.6, "formula": "C72Ge106Si24Ti110", "electron_barrier_eV": 0.56, "hole_barrier_eV": 0.09, "interface_energy_J_per_m2": -0.85, "rough_electron_barriers_at_the_semiconductors_upper_and_lower_faces_from_the_field_in_its_middle_eV": [0.25, 0.87], "depth_of_the_deepest_atom_whose_bonding_differs_from_the_bulks_angstrom": 6.6, "k_mesh": [4, 4, 1], "largest_force_eV_per_angstrom": 0.098, "relaxation_settled": true, "thickest_mixed_layer_angstrom": 0.7, "contact_atoms": 206, "contact_atoms_over_3.6_angstrom_from_the_semiconductors": 163, "structure_from_the_learned_potential": {"lattice_angstrom": [[-2.007, 10.427, 0.0], [-8.027, -6.951, 0.0], [2.138, 2.238, 49.07]], "species": ["Ti", "Ti", "Ti", "Ti", "Ti", "Ti", "Ti", "Ti", "Ti", "Ti", "Ti", "Ti", "C", "C", "C", "C", "C", "C", "C", "C", "C", "C", "C", "C", "Ti", "Ti", "Ti", "Ti", "Ti", "Ti", "Ti", "Ti", "Ti", "Ti", "Ti", "Ti", "Ge", "Ge", "Ge", "Ge", "Ge", "Ge", "Ge", "Ge", "Ge", "Ge", "Ge", "Ti", "Ge", "Ge", "Ge", "Ge", "Ge", "Ge", "Ge", "Ge", "Ge", "Ge", "Ge", "Ge", "Ge", "Ge", "Ge", "Ge", "Ge", "Ge", "Ge", "Ge", "Ge", "Ge", "Ge", "Ge", "Ge", "Ge", "Ge", "Ge", "Ge", "Ge", "Ge", "Ge", "Ge", "Ge", "Ge", "Ge", "Ge", "Ge", "Ge", "Ge", "Ge", "Ge", "Ge", "Ge", "Ge", "Ge", "Ge", "Ge", "Ge", "Ge", "Ge", "Ge", "Ge", "Ge", "Ge", "Ge", "Ge", "Ge", "Ge", "Ge", "Ge", "Ge", "Ge", "Ge", "Ge", "Ge", "Ge", "Ge", "Ge", "Ge", "Ge", "Ge", "Ge", "Ge", "Ge", "Ge", "Ge", "Ge", "Ge", "Ge", "Ge", "Ge", "Ge", "Ge", "Ti", "Ge", "Ge", "Ge", "Ge", "Ge", "Ge", "Ge", "Ge", "Ge", "Ge", "Ge", "Ti", "Ti", "Ti", "Ti", "Ti", "Ti", "Ti", "Ti", "Ti", "Ti", "Ti", "Ti", "C", "C", "C", "C", "C", "C", "C", "C", "C", "C", "C", "C", "Ti", "Ti", "Ti", "Ti", "Ti", "Ti", "Ti", "Ti", "Ti", "Ti", "Ti", "Ti", "C", "C", "C", "C", "C", "C", "C", "C", "C", "C", "C", "C", "Ti", "Ti", "Ti", "Ti", "Ti", "Ti", "Ti", "Ti", "Ti", "Ti", "Ti", "Ti", "Si", "Si", "Si", "Si", "Si", "Si", "Si", "Si", "Si", "Si", "Si", "Si", "Ti", "Ti", "Ti", "Ti", "Ti", "Ti", "Ti", "Ti", "Ti", "Ti", "Ti", "Ti", "C", "C", "C", "C", "C", "C", "C", "C", "C", "C", "C", "C", "Ti", "Ti", "Ti", "Ti", "Ti", "Ti", "Ti", "Ti", "Ti", "Ti", "Ti", "Ti", "C", "C", "C", "C", "C", "C", "C", "C", "C", "C", "C", "C", "Ti", "Ti", "Ti", "Ti", "Ti", "Ti", "Ti", "Ti", "Ti", "Ti", "Ti", "Ti", "Si", "Si", "Si", "Si", "Si", "Si", "Si", "Si", "Si", "Si", "Si", "Si", "Ti", "Ti", "Ti", "Ti", "Ti", "Ti", "Ti", "Ti", "Ti", "Ti", "Ti", "Ti", "C", "C", "C", "C", "C", "C", "C", "C", "C", "C", "C", "C"], "cartesian_positions_angstrom": [[-1.163, -0.51, -15.745], [-3.17, 1.835, -15.734], [-8.178, -4.533, -15.725], [-8.174, 3.571, -15.728], [-6.178, 1.245, -15.725], [-4.174, -1.087, -15.711], [-9.196, 0.65, -15.714], [-7.184, -1.655, -15.696], [-2.175, 4.725, -15.677], [-5.169, -3.965, -15.671], [-5.174, 4.154, -15.667], [-4.182, 7.024, -15.663], [-2.83, 0.074, -14.474], [-7.833, -6.289, -14.479], [-7.858, 1.824, -14.45], [-1.83, 2.998, -14.42], [-5.843, -0.492, -14.42], [-4.843, 2.413, -14.411], [-2.841, 8.163, -14.408], [-8.858, -1.08, -14.385], [-6.832, -3.389, -14.378], [-6.845, 4.73, -14.365], [-3.837, -2.811, -14.336], [-3.858, 5.296, -14.305], [-1.482, 1.23, -13.418], [-4.48, 0.682, -13.366], [-9.539, 2.403, -13.384], [-7.521, 0.108, -13.322], [-6.553, 2.953, -13.323], [-2.48, -1.614, -13.304], [-6.546, -5.154, -13.297], [-8.482, -2.83, -13.276], [-3.487, 3.507, -13.271], [-5.502, -2.178, -13.263], [-2.483, 6.434, -13.252], [-5.532, 5.896, -13.205], [-5.97, 1.213, -11.219], [-3.066, 1.715, -11.286], [-8.248, -4.693, -11.248], [-3.972, -0.917, -11.179], [-8.427, 3.32, -11.208], [-9.215, 0.754, -11.179], [-7.258, -1.381, -11.152], [-2.006, 4.259, -11.086], [-3.857, 7.425, -11.083], [-5.673, -3.746, -11.084], [-6.028, 4.282, -11.057], [-1.123, -0.144, -10.835], [-8.152, -0.051, -8.905], [-6.018, 1.184, -8.624], [-3.931, -0.173, -8.76], [-2.006, 3.588, -8.677], [-5.937, 3.663, -8.671], [-9.928, 3.468, -8.614], [-4.002, 7.031, -8.629], [-6.01, -3.522, -8.632], [-1.996, 1.184, -7.876], [-8.009, -2.296, -7.802], [-3.961, 4.725, -7.766], [-1.982, 8.124, -7.743], [-4.034, -2.377, -7.744], [-7.988, 4.635, -7.742], [-8.027, -2.317, -5.325], [-2.007, 8.11, -5.325], [-6.02, 1.158, -5.325], [-8.027, 4.634, -5.325], [-2.007, 1.158, -5.325], [-4.013, 4.634, -5.325], [-4.013, -2.317, -5.325], [-6.02, -1.158, -4.506], [-8.027, 2.317, -4.506], [-4.013, 2.317, -4.506], [-6.02, 5.793, -4.506], [-8.027, -4.634, -4.506], [-2.007, 5.793, -4.506], [-2.007, -1.158, -4.506], [-6.02, -1.158, -2.048], [-8.027, 2.317, -2.048], [-4.013, 2.317, -2.048], [-6.02, 5.793, -2.048], [-8.027, -4.634, -2.048], [-2.007, 5.793, -2.048], [-2.007, -1.158, -2.048], [-4.013, 0.0, -1.229], [-6.02, 3.476, -1.229], [-2.007, 3.476, -1.229], [-4.013, 6.951, -1.229], [-6.02, -3.476, -1.229], [-8.027, 0.0, -1.229], [-2.007, 10.427, -1.229], [-4.013, 0.0, 1.229], [-6.02, 3.476, 1.229], [-2.007, 3.476, 1.229], [-4.013, 6.951, 1.229], [-6.02, -3.476, 1.229], [-8.027, 0.0, 1.229], [0.0, 0.0, 1.229], [-2.007, 1.158, 2.048], [-4.013, 4.634, 2.048], [-8.027, -2.317, 2.048], [-2.007, 8.11, 2.048], [-4.013, -2.317, 2.048], [-6.02, 1.158, 2.048], [-8.027, 4.634, 2.048], [-2.007, 1.158, 4.506], [-4.013, 4.634, 4.506], [-8.027, -2.317, 4.506], [-2.007, 8.11, 4.506], [-4.013, -2.317, 4.506], [-6.02, 1.158, 4.506], [-8.027, 4.634, 4.506], [-8.027, -4.634, 5.325], [-2.007, 5.793, 5.325], [-6.02, -1.158, 5.325], [-8.027, 2.317, 5.325], [-2.007, -1.158, 5.325], [-4.013, 2.317, 5.325], [-6.02, 5.793, 5.325], [-8.081, 2.28, 7.748], [-1.954, 5.776, 7.747], [-6.042, -1.095, 7.751], [-3.992, 2.362, 7.811], [-8.01, -4.676, 7.818], [-6.022, 5.797, 7.841], [-8.038, 0.004, 8.648], [-6.092, 3.359, 8.656], [-2.031, 10.35, 8.638], [-4.084, 0.058, 8.635], [-2.064, -1.151, 7.814], [-3.881, 6.959, 8.66], [-6.097, -3.354, 8.67], [-1.936, 3.506, 8.635], [-6.028, 5.812, 10.422], [-8.056, 0.006, 11.101], [-9.505, -3.229, 11.05], [-2.025, 1.173, 11.169], [-4.5, 0.371, 11.042], [-10.124, 2.903, 11.051], [-4.134, 4.272, 11.192], [-3.215, 6.926, 11.058], [-6.424, 2.765, 11.049], [-3.644, -2.201, 11.184], [-6.4, -2.756, 11.069], [-6.268, -5.536, 11.2], [-6.694, 1.173, 13.179], [-9.74, 0.61, 13.173], [-7.728, -1.755, 13.17], [-8.7, -4.649, 13.217], [-3.696, 1.785, 13.21], [-1.735, -0.58, 13.211], [-2.701, 4.656, 13.308], [-8.719, 3.482, 13.315], [-4.72, -1.158, 13.299], [-4.72, 6.916, 13.284], [-5.75, 4.099, 13.284], [-5.668, -4.04, 13.293], [-8.375, 1.724, 14.301], [-9.377, -1.128, 14.299], [-6.406, -0.573, 14.296], [-5.38, 2.334, 14.316], [-3.377, 8.113, 14.316], [-8.401, -6.375, 14.329], [-2.354, 2.899, 14.325], [-3.376, 0.022, 14.321], [-7.377, -3.472, 14.32], [-4.375, 5.209, 14.398], [-4.364, -2.882, 14.397], [-7.396, 4.646, 14.407], [-8.053, 0.009, 15.591], [-5.054, 0.6, 15.62], [-10.067, 2.312, 15.625], [-9.043, -2.884, 15.623], [-2.035, 1.168, 15.624], [-7.048, 2.89, 15.642], [-3.027, 6.392, 15.639], [-6.062, -2.302, 15.639], [-4.043, 3.476, 15.648], [-7.061, -5.197, 15.652], [-3.028, -1.725, 15.647], [-6.046, 5.803, 15.671], [-2.699, 4.642, 16.921], [-1.694, -0.575, 16.928], [-4.7, 6.966, 16.948], [-5.709, 4.052, 16.946], [-6.713, 1.164, 16.922], [-3.711, 1.744, 16.925], [-4.712, -1.147, 16.919], [-5.722, -4.042, 16.946], [-8.727, 3.478, 16.924], [-9.725, 0.59, 16.919], [-7.719, -1.732, 16.92], [-8.723, -4.622, 16.931], [-9.388, -1.147, 18.014], [-8.39, -6.363, 18.031], [-3.365, 8.122, 18.058], [-4.37, 5.222, 18.044], [-5.378, 2.321, 18.057], [-2.367, 2.906, 18.026], [-3.372, 0.01, 18.018], [-4.376, -2.881, 18.04], [-7.387, 4.64, 18.035], [-8.387, 1.743, 18.022], [-6.383, -0.568, 18.023], [-7.389, -3.463, 18.059], [-3.002, 6.329, 20.069], [-2.063, 1.159, 20.068], [-3.08, -1.693, 20.069], [-6.064, 5.801, 20.071], [-7.112, 2.914, 20.069], [-3.993, 3.494, 20.07], [-5.024, 0.531, 20.068], [-6.021, -2.268, 20.069], [-7.035, -5.26, 20.07], [-10.01, 2.36, 20.068], [-8.065, -0.004, 20.066], [-9.117, -2.848, 20.068], [-9.393, -1.151, 22.113], [-8.393, -6.364, 22.101], [-3.372, 8.117, 22.076], [-4.377, 5.219, 22.096], [-5.381, 2.323, 22.078], [-2.37, 2.902, 22.105], [-3.375, 0.008, 22.112], [-4.378, -2.888, 22.099], [-7.388, 4.64, 22.105], [-8.39, 1.743, 22.106], [-6.385, -0.571, 22.105], [-7.389, -3.468, 22.077], [-2.706, 4.638, 23.215], [-1.7, -0.578, 23.206], [-4.709, 6.958, 23.2], [-5.713, 4.056, 23.203], [-6.715, 1.166, 23.207], [-3.712, 1.745, 23.209], [-4.713, -1.154, 23.215], [-5.719, -4.048, 23.204], [-8.726, 3.481, 23.214], [-9.733, 0.586, 23.208], [-7.719, -1.738, 23.208], [-8.721, -4.627, 23.205], [-3.042, 6.379, 24.496], [-2.035, 1.166, 24.501], [-3.038, -1.734, 24.496], [-6.05, 5.798, 24.498], [-7.05, 2.903, 24.499], [-4.045, 3.481, 24.499], [-5.047, 0.588, 24.5], [-6.051, -2.314, 24.499], [-7.053, -5.205, 24.5], [-10.064, 2.324, 24.496], [-8.055, 0.006, 24.499], [-9.057, -2.892, 24.501], [-9.393, -1.154, 25.79], [-8.39, -6.366, 25.793], [-3.374, 8.114, 25.786], [-4.378, 5.218, 25.792], [-5.381, 2.322, 25.795], [-2.37, 2.901, 25.795], [-3.373, 0.005, 25.789], [-4.377, -2.893, 25.792], [-7.386, 4.64, 25.795], [-8.39, 1.743, 25.788], [-6.384, -0.575, 25.792], [-7.387, -3.471, 25.798], [-2.706, 4.642, 26.9], [-1.702, -0.575, 26.896], [-4.709, 6.958, 26.897], [-5.714, 4.062, 26.906], [-6.721, 1.164, 26.9], [-3.708, 1.741, 26.902], [-4.71, -1.152, 26.898], [-5.714, -4.048, 26.906], [-8.726, 3.478, 26.9], [-9.728, 0.586, 26.891], [-7.722, -1.73, 26.903], [-8.725, -4.628, 26.907], [-3.02, 6.397, 28.936], [-2.033, 1.143, 28.935], [-3.037, -1.741, 28.936], [-6.039, 5.815, 28.933], [-7.053, 2.891, 28.934], [-4.033, 3.468, 28.933], [-5.06, 0.581, 28.935], [-6.034, -2.293, 28.934], [-7.051, -5.233, 28.933], [-10.08, 2.307, 28.936], [-8.078, 0.009, 28.936], [-9.071, -2.875, 28.934], [-2.702, 4.649, 30.964], [-1.701, -0.579, 30.977], [-4.702, 6.964, 30.972], [-5.709, 4.062, 30.954], [-6.722, 1.165, 30.97], [-3.706, 1.74, 30.961], [-4.707, -1.147, 30.971], [-5.709, -4.044, 30.952], [-8.726, 3.474, 30.964], [-9.73, 0.59, 30.987], [-7.72, -1.723, 30.963], [-8.723, -4.629, 30.953], [-9.394, -1.145, 32.083], [-8.391, -6.379, 32.072], [-3.373, 8.115, 32.099], [-4.368, 5.224, 32.069], [-5.378, 2.318, 32.069], [-2.367, 2.898, 32.062], [-3.373, 0.001, 32.082], [-4.368, -2.884, 32.071], [-7.38, 4.635, 32.056], [-8.396, 1.74, 32.088], [-6.386, -0.567, 32.078], [-7.382, -3.468, 32.056]]}, "structure_relaxed_in_r2scan": {"lattice_angstrom": [[-2.007, 10.427, 0.0], [-8.027, -6.951, 0.0], [2.158, 2.258, 49.004]], "species": ["Ti", "Ti", "Ti", "Ti", "Ti", "Ti", "Ti", "Ti", "Ti", "Ti", "Ti", "Ti", "C", "C", "C", "C", "C", "C", "C", "C", "C", "C", "C", "C", "Ti", "Ti", "Ti", "Ti", "Ti", "Ti", "Ti", "Ti", "Ti", "Ti", "Ti", "Ti", "Ge", "Ge", "Ge", "Ge", "Ge", "Ge", "Ge", "Ge", "Ge", "Ge", "Ge", "Ti", "Ge", "Ge", "Ge", "Ge", "Ge", "Ge", "Ge", "Ge", "Ge", "Ge", "Ge", "Ge", "Ge", "Ge", "Ge", "Ge", "Ge", "Ge", "Ge", "Ge", "Ge", "Ge", "Ge", "Ge", "Ge", "Ge", "Ge", "Ge", "Ge", "Ge", "Ge", "Ge", "Ge", "Ge", "Ge", "Ge", "Ge", "Ge", "Ge", "Ge", "Ge", "Ge", "Ge", "Ge", "Ge", "Ge", "Ge", "Ge", "Ge", "Ge", "Ge", "Ge", "Ge", "Ge", "Ge", "Ge", "Ge", "Ge", "Ge", "Ge", "Ge", "Ge", "Ge", "Ge", "Ge", "Ge", "Ge", "Ge", "Ge", "Ge", "Ge", "Ge", "Ge", "Ge", "Ge", "Ge", "Ge", "Ge", "Ge", "Ge", "Ge", "Ge", "Ge", "Ge", "Ti", "Ge", "Ge", "Ge", "Ge", "Ge", "Ge", "Ge", "Ge", "Ge", "Ge", "Ge", "Ti", "Ti", "Ti", "Ti", "Ti", "Ti", "Ti", "Ti", "Ti", "Ti", "Ti", "Ti", "C", "C", "C", "C", "C", "C", "C", "C", "C", "C", "C", "C", "Ti", "Ti", "Ti", "Ti", "Ti", "Ti", "Ti", "Ti", "Ti", "Ti", "Ti", "Ti", "C", "C", "C", "C", "C", "C", "C", "C", "C", "C", "C", "C", "Ti", "Ti", "Ti", "Ti", "Ti", "Ti", "Ti", "Ti", "Ti", "Ti", "Ti", "Ti", "Si", "Si", "Si", "Si", "Si", "Si", "Si", "Si", "Si", "Si", "Si", "Si", "Ti", "Ti", "Ti", "Ti", "Ti", "Ti", "Ti", "Ti", "Ti", "Ti", "Ti", "Ti", "C", "C", "C", "C", "C", "C", "C", "C", "C", "C", "C", "C", "Ti", "Ti", "Ti", "Ti", "Ti", "Ti", "Ti", "Ti", "Ti", "Ti", "Ti", "Ti", "C", "C", "C", "C", "C", "C", "C", "C", "C", "C", "C", "C", "Ti", "Ti", "Ti", "Ti", "Ti", "Ti", "Ti", "Ti", "Ti", "Ti", "Ti", "Ti", "Si", "Si", "Si", "Si", "Si", "Si", "Si", "Si", "Si", "Si", "Si", "Si", "Ti", "Ti", "Ti", "Ti", "Ti", "Ti", "Ti", "Ti", "Ti", "Ti", "Ti", "Ti", "C", "C", "C", "C", "C", "C", "C", "C", "C", "C", "C", "C"], "cartesian_positions_angstrom": [[-1.183, -0.526, -15.726], [-3.19, 1.81, -15.718], [-8.196, -4.559, -15.707], [-8.198, 3.546, -15.708], [-6.198, 1.226, -15.709], [-4.191, -1.105, -15.694], [-9.215, 0.634, -15.7], [-7.2, -1.674, -15.684], [-2.189, 4.7, -15.669], [-5.19, -3.988, -15.657], [-5.196, 4.128, -15.657], [-4.196, 7.004, -15.655], [-2.846, 0.055, -14.454], [-7.86, -6.307, -14.458], [-7.882, 1.807, -14.436], [-1.855, 2.972, -14.409], [-5.861, -0.514, -14.404], [-4.868, 2.39, -14.395], [-2.859, 8.147, -14.396], [-8.876, -1.102, -14.382], [-6.854, -3.41, -14.375], [-6.861, 4.708, -14.358], [-3.854, -2.829, -14.334], [-3.871, 5.277, -14.307], [-1.505, 1.206, -13.398], [-4.5, 0.654, -13.363], [-9.562, 2.388, -13.368], [-7.542, 0.087, -13.334], [-6.579, 2.932, -13.311], [-2.492, -1.636, -13.293], [-6.564, -5.179, -13.295], [-8.507, -2.85, -13.286], [-3.512, 3.494, -13.274], [-5.523, -2.216, -13.264], [-2.496, 6.423, -13.256], [-5.542, 5.869, -13.215], [-5.986, 1.171, -11.251], [-3.095, 1.717, -11.29], [-8.25, -4.708, -11.254], [-3.967, -0.915, -11.186], [-8.467, 3.307, -11.222], [-9.205, 0.706, -11.189], [-7.292, -1.394, -11.162], [-2.016, 4.255, -11.087], [-3.876, 7.364, -11.112], [-5.642, -3.767, -11.092], [-6.05, 4.29, -11.052], [-1.154, -0.13, -10.833], [-8.159, -0.023, -8.847], [-6.023, 1.208, -8.633], [-3.947, -0.129, -8.755], [-1.982, 3.594, -8.662], [-5.951, 3.672, -8.66], [-9.902, 3.495, -8.625], [-4.0, 7.045, -8.624], [-5.999, -3.483, -8.634], [-1.989, 1.195, -7.884], [-7.996, -2.262, -7.79], [-3.945, 4.725, -7.773], [-1.99, 8.148, -7.744], [-4.021, -2.339, -7.75], [-7.981, 4.668, -7.736], [-8.027, -2.317, -5.325], [-2.007, 8.11, -5.325], [-6.02, 1.158, -5.325], [-8.027, 4.634, -5.325], [-2.007, 1.158, -5.325], [-4.013, 4.634, -5.325], [-4.013, -2.317, -5.325], [-6.02, -1.158, -4.506], [-8.027, 2.317, -4.506], [-4.013, 2.317, -4.506], [-6.02, 5.793, -4.506], [-8.027, -4.634, -4.506], [-2.007, 5.793, -4.506], [-2.007, -1.158, -4.506], [-6.02, -1.158, -2.048], [-8.027, 2.317, -2.048], [-4.013, 2.317, -2.048], [-6.02, 5.793, -2.048], [-8.027, -4.634, -2.048], [-2.007, 5.793, -2.048], [-2.007, -1.158, -2.048], [-4.013, 0.0, -1.229], [-6.02, 3.476, -1.229], [-2.007, 3.476, -1.229], [-4.013, 6.951, -1.229], [-6.02, -3.476, -1.229], [-8.027, 0.0, -1.229], [-2.007, 10.427, -1.229], [-4.013, 0.0, 1.229], [-6.02, 3.476, 1.229], [-2.007, 3.476, 1.229], [-4.013, 6.951, 1.229], [-6.02, -3.476, 1.229], [-8.027, 0.0, 1.229], [0.0, 0.0, 1.229], [-2.007, 1.158, 2.048], [-4.013, 4.634, 2.048], [-8.027, -2.317, 2.048], [-2.007, 8.11, 2.048], [-4.013, -2.317, 2.048], [-6.02, 1.158, 2.048], [-8.027, 4.634, 2.048], [-2.007, 1.158, 4.506], [-4.013, 4.634, 4.506], [-8.027, -2.317, 4.506], [-2.007, 8.11, 4.506], [-4.013, -2.317, 4.506], [-6.02, 1.158, 4.506], [-8.027, 4.634, 4.506], [-8.027, -4.634, 5.325], [-2.007, 5.793, 5.325], [-6.02, -1.158, 5.325], [-8.027, 2.317, 5.325], [-2.007, -1.158, 5.325], [-4.013, 2.317, 5.325], [-6.02, 5.793, 5.325], [-8.057, 2.291, 7.754], [-1.974, 5.784, 7.755], [-6.038, -1.117, 7.755], [-3.986, 2.364, 7.804], [-8.004, -4.678, 7.805], [-6.033, 5.797, 7.836], [-8.031, 0.002, 8.639], [-6.06, 3.372, 8.681], [-2.024, 10.352, 8.629], [-4.072, 0.05, 8.626], [-2.062, -1.16, 7.807], [-3.906, 6.959, 8.687], [-6.094, -3.381, 8.692], [-1.934, 3.499, 8.632], [-6.021, 5.815, 10.443], [-8.044, 0.015, 11.113], [-9.489, -3.208, 11.061], [-2.017, 1.168, 11.148], [-4.526, 0.357, 11.053], [-10.094, 2.866, 11.061], [-4.132, 4.243, 11.181], [-3.222, 6.854, 11.099], [-6.488, 2.797, 11.085], [-3.633, -2.202, 11.186], [-6.346, -2.732, 11.098], [-6.283, -5.529, 11.188], [-6.692, 1.165, 13.179], [-9.733, 0.6, 13.171], [-7.722, -1.755, 13.168], [-8.706, -4.659, 13.217], [-3.685, 1.77, 13.212], [-1.725, -0.575, 13.212], [-2.705, 4.654, 13.285], [-8.703, 3.476, 13.289], [-4.718, -1.168, 13.283], [-4.727, 6.932, 13.281], [-5.72, 4.092, 13.275], [-5.677, -4.062, 13.283], [-8.37, 1.724, 14.293], [-9.377, -1.136, 14.288], [-6.398, -0.577, 14.29], [-5.371, 2.325, 14.308], [-3.37, 8.114, 14.309], [-8.391, -6.38, 14.318], [-2.352, 2.9, 14.317], [-3.375, 0.014, 14.314], [-7.379, -3.475, 14.308], [-4.364, 5.212, 14.378], [-4.37, -2.886, 14.378], [-7.388, 4.633, 14.382], [-8.051, 0.003, 15.585], [-5.043, 0.588, 15.611], [-10.059, 2.314, 15.61], [-9.047, -2.891, 15.609], [-2.031, 1.162, 15.615], [-7.046, 2.889, 15.626], [-3.021, 6.384, 15.624], [-6.055, -2.307, 15.625], [-4.035, 3.476, 15.634], [-7.051, -5.209, 15.636], [-3.032, -1.729, 15.634], [-6.044, 5.797, 15.652], [-2.693, 4.64, 16.905], [-1.695, -0.573, 16.899], [-4.705, 6.959, 16.912], [-5.708, 4.056, 16.916], [-6.715, 1.16, 16.889], [-3.702, 1.739, 16.898], [-4.708, -1.15, 16.906], [-5.712, -4.052, 16.918], [-8.72, 3.474, 16.908], [-9.719, 0.581, 16.893], [-7.718, -1.731, 16.89], [-8.722, -4.629, 16.895], [-9.385, -1.152, 18.01], [-8.387, -6.368, 18.006], [-3.364, 8.117, 18.001], [-4.366, 5.218, 18.017], [-5.375, 2.316, 18.001], [-2.363, 2.901, 18.009], [-3.369, 0.007, 18.016], [-4.374, -2.887, 18.02], [-7.384, 4.635, 18.027], [-8.384, 1.738, 18.005], [-6.384, -0.572, 18.002], [-7.388, -3.468, 18.001], [-3.04, 6.398, 20.045], [-2.015, 1.178, 20.044], [-3.015, -1.745, 20.045], [-6.028, 5.804, 20.047], [-7.035, 2.874, 20.044], [-4.058, 3.467, 20.045], [-5.068, 0.594, 20.042], [-6.074, -2.31, 20.045], [-7.082, -5.189, 20.046], [-10.07, 2.312, 20.043], [-8.041, 0.007, 20.042], [-9.044, -2.907, 20.045], [-9.39, -1.154, 22.073], [-8.388, -6.367, 22.079], [-3.37, 8.115, 22.086], [-4.373, 5.219, 22.076], [-5.378, 2.321, 22.087], [-2.367, 2.901, 22.077], [-3.37, 0.006, 22.069], [-4.375, -2.891, 22.072], [-7.385, 4.639, 22.068], [-8.387, 1.741, 22.077], [-6.382, -0.574, 22.08], [-7.386, -3.47, 22.087], [-2.7, 4.639, 23.183], [-1.699, -0.573, 23.186], [-4.709, 6.955, 23.187], [-5.713, 4.061, 23.185], [-6.716, 1.162, 23.19], [-3.703, 1.741, 23.185], [-4.707, -1.154, 23.18], [-5.71, -4.052, 23.183], [-8.72, 3.48, 23.181], [-9.723, 0.582, 23.186], [-7.719, -1.732, 23.188], [-8.722, -4.63, 23.19], [-3.035, 6.374, 24.469], [-2.033, 1.164, 24.469], [-3.038, -1.732, 24.467], [-6.047, 5.797, 24.467], [-7.05, 2.903, 24.47], [-4.038, 3.481, 24.47], [-5.041, 0.582, 24.469], [-6.044, -2.313, 24.47], [-7.048, -5.21, 24.471], [-10.057, 2.323, 24.469], [-8.053, 0.004, 24.469], [-9.057, -2.892, 24.472], [-9.391, -1.154, 25.754], [-8.386, -6.368, 25.753], [-3.37, 8.114, 25.749], [-4.373, 5.218, 25.754], [-5.376, 2.321, 25.753], [-2.367, 2.901, 25.756], [-3.371, 0.004, 25.752], [-4.373, -2.892, 25.754], [-7.384, 4.638, 25.756], [-8.387, 1.742, 25.753], [-6.379, -0.575, 25.755], [-7.383, -3.472, 25.756], [-2.7, 4.64, 26.864], [-1.697, -0.577, 26.855], [-4.706, 6.957, 26.856], [-5.71, 4.058, 26.861], [-6.714, 1.163, 26.859], [-3.704, 1.742, 26.861], [-4.706, -1.154, 26.863], [-5.708, -4.05, 26.864], [-8.722, 3.478, 26.864], [-9.725, 0.584, 26.858], [-7.718, -1.733, 26.859], [-8.721, -4.632, 26.864], [-3.04, 6.387, 28.895], [-2.035, 1.135, 28.894], [-3.018, -1.728, 28.896], [-6.022, 5.801, 28.893], [-7.044, 2.892, 28.893], [-4.043, 3.478, 28.894], [-5.043, 0.587, 28.893], [-6.054, -2.312, 28.894], [-7.05, -5.21, 28.891], [-10.075, 2.311, 28.897], [-8.06, 0.012, 28.895], [-9.042, -2.885, 28.893], [-2.701, 4.646, 30.921], [-1.698, -0.582, 30.942], [-4.701, 6.962, 30.936], [-5.708, 4.059, 30.92], [-6.717, 1.161, 30.931], [-3.704, 1.738, 30.924], [-4.705, -1.15, 30.928], [-5.707, -4.047, 30.914], [-8.725, 3.472, 30.921], [-9.73, 0.584, 30.942], [-7.719, -1.726, 30.926], [-8.722, -4.634, 30.914], [-9.394, -1.148, 32.042], [-8.389, -6.376, 32.035], [-3.371, 8.114, 32.061], [-4.37, 5.223, 32.033], [-5.377, 2.317, 32.031], [-2.368, 2.902, 32.02], [-3.369, 0.001, 32.044], [-4.369, -2.885, 32.031], [-7.382, 4.634, 32.016], [-8.393, 1.737, 32.043], [-6.381, -0.57, 32.038], [-7.382, -3.471, 32.02]]}}], "notes_on_the_results": {"notes": ["at electron barriers under 0.28 eV the Fermi level is inside r²SCAN's own conduction band, whose electrons may hold the barrier up", "at hole barriers under 0.02 eV the Fermi level is inside r²SCAN's own valence band, whose holes may hold the barrier up", "a negative interface energy may mean that the two crystals gain by reacting, or may come from where a free chemical potential was put in its range. The barrier is that of the arrangements found, and another search could give a different one", "the search could add or remove atoms at the chemical potentials given, as if from a reservoir, and the interface energy includes what that gained; had the two crystals been their only source, with pure elements left over, the same cells would give 1.33 J/m², or less if those elements reacted in turn"]}, "run_times": ["structure search with the learned potential PET-MAD, 2 runs (139 to 312 atoms): 758 to 1,988 s each on 16 vCPUs (AMD EPYC).", "r²SCAN relaxation in our DFT code (139 atoms): 356 s on 16 vCPUs (Intel Xeon).", "r²SCAN single point in our DFT code (139 atoms): 453 s on 16 vCPUs (AMD EPYC).", "r²SCAN relaxation in our DFT code (312 atoms): 491 s on 60 vCPUs (AMD EPYC).", "r²SCAN single point in our DFT code (312 atoms): 1,235 s on 60 vCPUs (Intel Xeon)."]}